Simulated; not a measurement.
{"formula": "NbAl10", "space_group": "Fd-3m", "property": "electric field gradients and quadrupole couplings", "method": {"name": "r²SCAN", "program": "dft", "known_error": "In our tests on 74 crystals, 83 quadrupole couplings of various elements lay typically 10% from the measured ones, and within 25% four times in five, though small ones can be far off."}, "notes": ["The gradients are for atoms at rest. Vzz is the tensor's principal value of largest size. A coupling is the size of eQVzz/h, for the isotope's tabulated quadrupole moment Q (Stone, IAEA, INDC(NDS)-0833, 2021). A site's number counts its element's sites in the structure's order."], "caution": "Some of these results are doubtful; see the notes after them.", "values": {"sites": {"Nb": {"Vzz_1e21_V_per_m2": -5.9, "asymmetry": 0.0, "isotope": "93Nb", "quadrupole_coupling_size_MHz": 45.7, "highest_NQR_line_MHz": 7.61}, "Al1": {"Vzz_1e21_V_per_m2": 0.73, "asymmetry": 0.0, "Vzz_axis": "along ⟨111⟩", "isotope": "27Al", "quadrupole_coupling_size_MHz": 2.59, "highest_NQR_line_MHz": 0.778}, "Al2": {"Vzz_1e21_V_per_m2": -4.56, "asymmetry": 0.14, "Vzz_axis": "along ⟨110⟩ (towards a neighbouring Nb)", "isotope": "27Al", "quadrupole_coupling_size_MHz": 16.1, "highest_NQR_line_MHz": 4.82}, "Al3": {"Vzz_1e21_V_per_m2": 1.81, "asymmetry": 0.52, "Vzz_axis": "along ⟨110⟩", "isotope": "27Al", "quadrupole_coupling_size_MHz": 6.4, "highest_NQR_line_MHz": 1.83}}}, "structure": {"origin_choice": 2, "cell": {"a": 14.601}, "sites": [["Nb", "16c", 0, 0, 0], ["Al", "16d", 0.5, 0.5, 0.5], ["Al", "48f", 0.2671, 0.125, 0.125], ["Al", "96g", 0.0606, 0.0606, 0.8209]], "relaxed_in": "r²SCAN", "starting_structure": "a guess, made by putting other elements into another crystal's structure, and relaxing or resizing it with learned potentials"}, "ground_state": {"method": "r²SCAN", "program": "dft", "energy_above_hull_meV_per_atom": 74, "magnetic_order": "none"}, "notes_on_the_results": {"notes": ["At Al1, a coarser mesh of k-points changes the gradient by 11%.", "By Löwdin's projections, Al1's p orbital along the axis of Vzz holds 0.60 electrons, and the two across it 0.63 each on average; Al2's p orbital along the axis of Vzz holds 0.81 electrons, and the two across it 0.62 each on average; Al3's p orbital along the axis of Vzz holds 0.66 electrons, and the two across it 0.72 each on average. These counts move charge from anions to cations, so they compare only between sites with like neighbours, and to about 0.03 electron. In our tests an imbalance of under 0.2 electron followed the gradient poorly.", "At Nb, a coarser mesh of k-points may change the gradient by up to a quarter, or by 0.04 × 10²¹ V/m² where it is small."]}, "run_times": {"this_property": ["r²SCAN single point with electric field gradients, 2 runs (44 atoms): 9 s (4×4×4 k-mesh) and 13 s (5×5×5 k-mesh) on 16 vCPUs (AMD EPYC).", "r²SCAN single point (44 atoms, 5×5×5 k-mesh): 12 s on 16 vCPUs (AMD EPYC).", "Together these used 9.1 vCPU-minutes."]}}